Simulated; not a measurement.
{"formula": "K2YF5", "space_group": "Pnma", "property": "Seebeck coefficient against doping and temperature", "of": {"carriers": "electrons"}, "method": {"name": "Boltzmann equation at a constant relaxation time, on HSE06's bands with spin–orbit coupling, as our own script fitted them to its levels and r²SCAN's", "program": "The DFT code and BoltzTraP2 26.3.1", "known_error": "In our only tests with gaps over 1 eV in r²SCAN, on three oxides and TiCoSb, whose gaps reach 2.2 eV, it fell short of all 14 measured coefficients, typically by a third. Our checks add no k-points between the lines that a note describes, so a value can occasionally be off by several times what they show, above all where many bands cross near an edge, as in a supercell."}, "notes": ["Each mass is that of one parabolic band with as many electrons and the same conductivity or Seebeck coefficient.", "The values without an axis are for grains of all orientations side by side.", "While one sign of carrier conducts, the coefficient depends on how the relaxation time changes with energy, and not on its length. The second set of values has scattering in proportion to the density of states, which in doped crystals missed measurements by more, nearly always falling short, and sometimes had the wrong sign.", "The highest power factor is sought among the dopings of 10¹⁷ to 10²¹ per cm³ that give the coefficient the carriers' own sign, and leave the Fermi level within 0.5 eV of the gap.", "Doping only moves the Fermi level in the static crystal's bands, which is crude at 10²¹ per cm³. Phonon drag and polarons are left out, and whether the crystal can be so doped or so heated isn't calculated.", "The remaining notes are on the crystal's structure and ground state.", "The gap of a halide in r²SCAN is typically 25 to 35% too narrow, by our tests."], "structure": {"cell": {"a": 10.723, "b": 7.244, "c": 6.563}, "sites": [["K", "8d", 0.1709, 0.0035, 0.0359], ["Y", "4c", 0.003, 0.25, 0.5652], ["F", "4c", 0.0122, 0.25, 0.8978], ["F", "4c", 0.1683, 0.25, 0.3705], ["F", "4c", 0.3063, 0.25, 0.8383], ["F", "8d", 0.0761, 0.5351, 0.649]], "relaxed_in": "r²SCAN", "starting_structure": "a measured one from the Crystallography Open Database"}, "values": {"net_doping_per_cm3": [1e+18, 1e+19, 1e+20, 1e+21], "seebeck_coefficient_microvolt_per_K": {"300 K": [-416, -224, -73, null], "600 K": [-505, -309, -132, null], "900 K": [-559, -362, -178, null]}, "seebeck_coefficient_with_scattering_by_density_of_states_microvolt_per_K": {"300 K": [-374, -185, null, null], "600 K": [-459, -264, -95, null], "900 K": [-511, -315, -136, null]}, "seebeck_coefficient_by_axis_microvolt_per_K": {"a": {"300 K": [null, null, null, null], "600 K": [null, -309, -133, null], "900 K": [-560, -362, -177, null]}, "b": {"300 K": [-417, -225, -73, null], "600 K": [-505, -309, -131, null], "900 K": [-558, -361, -176, null]}, "c": {"300 K": [-416, -224, -72, null], "600 K": [-505, -309, -133, null], "900 K": [-560, -363, -179, null]}}, "conductivity_over_relaxation_time_1e18_per_ohm_m_s": {"300 K": [0.051, 0.51, 5.0, null], "600 K": [0.05, 0.5, 4.9, null], "900 K": [0.049, 0.49, 4.8, null]}, "conductivity_over_relaxation_time_by_axis_1e18_per_ohm_m_s": {"a": {"300 K": [null, null, 5.0, null], "600 K": [null, 0.51, 5.0, null], "900 K": [0.05, 0.5, 4.9, null]}, "b": {"300 K": [0.05, 0.5, 5.0, null], "600 K": [0.05, 0.5, 4.8, null], "900 K": [0.049, 0.49, 4.8, null]}, "c": {"300 K": [0.051, 0.51, 4.9, null], "600 K": [0.05, 0.5, 4.9, null], "900 K": [0.049, 0.49, 4.8, null]}}, "fermi_level_above_the_conduction_band_bottom_eV": {"300 K": [-0.06, 0.01, 0.14, null], "600 K": [-0.17, -0.05, 0.12, null], "900 K": [-0.31, -0.13, 0.1, null]}, "conductivity_mass_in_electron_masses": {"300 K": [0.55, 0.55, 0.57, null], "600 K": [0.56, 0.56, 0.58, null], "900 K": [0.57, 0.57, 0.58, null]}, "seebeck_mass_in_electron_masses": {"300 K": [0.55, 0.55, 0.55, null], "600 K": [0.55, 0.55, 0.55, null], "900 K": [0.56, 0.56, 0.57, null]}, "highest_power_factor_over_relaxation_time_1e10_W_per_m_K2_s": {"300 K": 3.1, "600 K": null, "900 K": null}, "doping_at_that_power_factor_per_cm3": {"300 K": 3e+19, "600 K": null, "900 K": null}, "seebeck_coefficient_at_that_power_factor_microvolt_per_K": {"300 K": -133, "600 K": null, "900 K": null}, "gap_of_these_bands_eV": 9.22}, "ground_state": {"method": "r²SCAN", "program": "dft", "energy_above_hull_meV_per_atom": 0, "magnetic_order": "none"}, "notes_on_the_results": {"notes": ["The bands are r²SCAN's, corrected by a fit to HSE06's own levels at 35 k-points. Near the edges the fit misses a point that is left out of it by about 2 meV, on average.", "The bands have a gap of 9.22 eV, against a gap of 7.90 eV in r²SCAN with spin–orbit coupling.", "Within 0.3 eV of their bottom, the conduction bands have minima at Γ (one valley).", "The sums count the calculated bands' states within 1.2 eV of the band edges, with BoltzTraP2's limit on the Fermi function's argument (fd._FD_XMAX) set to 60. For the second set, our script finds the mean squared velocity at each energy in bins of 0.005 meV, on up to eight randomly shifted k-meshes.", "BoltzTraP2 interpolated the bands from 166 k-points that symmetry leaves distinct, and misses further points near the edges by about 1 meV. The crystal's lattice planes lie up to 10.7 Å apart, so each k-point near a band edge was put on a line of 12 across the zone, at right angles to those planes. As a check, the sums were repeated with lines of half as many, and with a Fourier series that is smoother from one line to the next, each time with other random shifts. That changes the given tables of Seebeck coefficients and conductivities by 5% or less, with a coefficient's size taken as at least 86 μV/K and at most 500. Any that it changes by over 5%, or doesn't give, is null, as is an axis's coefficient wherever its conductivity is. So is any mass or power factor that rests on one, or itself changes by over 10%, or whose best doping isn't settled.", "A Seebeck coefficient is also null where the Fermi level would lie over 0.5 eV beyond the gap, which wasn't calculated."]}, "run_times": {"this_property": ["r²SCAN+SOC single point with band energies, 6 runs (32 atoms, 24 k-points): from 29 s to 85 s (both of those: bands at 5 k-points) on 16 vCPUs, summing to 5.4 min.", "Gaussian-process model of a hybrid's correction to the bands, 3 runs: 1 to 2 s each on 4 vCPUs (Intel Xeon), summing to 5 s.", "HSE06+SOC single point with band energies, 5 runs (32 atoms, 8 k-points, bands at 6 k-points, light settings): 90 s to 3.0 min each on 32 vCPUs (Intel Xeon), summing to 11 min.", "r²SCAN+SOC single point with band energies, 2 runs (32 atoms, 24 k-points, bands at 56 k-points): 76 s each on 16 vCPUs (Intel Xeon).", "BoltzTraP2, band interpolation and Boltzmann transport, 3 runs (32 atoms): from 40 s to 46 s (both of those: 46 bands, 166 irreducible k-points) on 4 vCPUs (AMD EPYC), summing to 2.1 min.", "BoltzTraP2, band interpolation and search for valleys (32 atoms, 46 bands, 60 irreducible k-points): 2 s on 4 vCPUs (AMD EPYC).", "Together these used 8.2 vCPU-hours."]}}